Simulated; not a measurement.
{"formula": "Cs2Ru(NO)(C2O4)Cl3", "space_group": "P-1", "property": "refractive index and optical absorption", "method": {"name": "r²SCAN by independent particles, moved to HSE06's gap, without excitons, local fields, phonons or spin–orbit coupling", "program": "dft", "known_error": "In our tests on 54 crystals with direct gaps over 1.2 eV, it missed the refractive index measured below the gap by 3% on average, while Abbe numbers were about a quarter too high, and absorption near the edge was often only half the measured."}, "notes": ["If this gap lies between the filled and the empty d levels of Ru, excitations within that shell can absorb light far below it.", "The onsets share the error of HSE06's gap. In our tests on 13 compounds of Ru, Rh or Os without moments, to which it gave under 2.3 eV, HSE06's gap was always wider than the measured one, by 0.35 eV on average.", "Coordinates of k are in the reciprocal axes of the conventional cell.", "The remaining notes are on the crystal's structure and ground state.", "The gap in r²SCAN is typically 20 to 30% too narrow, by our tests."], "caution": "Some of these results are doubtful; see the notes after them.", "values": {"refractive_index_at_long_wavelengths": 1.8, "electronic_permittivity": 3.24, "refractive_index_at_589_nm": 1.86, "refractive_index_at_589_nm_by_polarisation": {"at 43° from c": 1.72, "nearly perpendicular to the bc plane": 1.75, "at 41° from b": 2.07}, "birefringence_at_long_wavelengths": 0.299, "birefringence_at_589_nm": 0.351, "abbe_number": 19, "onset_of_direct_absorption_at_1_per_μm_eV": 4.04, "onset_above_band_gap_eV": 0.72, "onset_of_direct_absorption_at_10_per_μm_eV": 4.13, "direct_absorption_at_589_nm_per_μm": 0, "efficiency_of_an_ideal_solar_cell_0.5_μm_thick_by_direct_absorption_percent": 0.7}, "structure": {"cell": {"a": 6.938, "b": 7.376, "c": 12.84, "alpha": 87.81, "beta": 80.33, "gamma": 67.52}, "sites": [["Cs", "2i", 0.0676, 0.1687, 0.1447], ["Cs", "2i", 0.1865, 0.6464, 0.4145], ["Ru", "2i", 0.3081, 0.1943, 0.7937], ["C", "2i", 0.3812, 0.0769, 0.3599], ["C", "2i", 0.4034, 0.9217, 0.6237], ["O", "2i", 0.2141, 0.1931, 0.4073], ["O", "2i", 0.2414, 0.0427, 0.6864], ["O", "2i", 0.3941, 0.8141, 0.5569], ["O", "2i", 0.3948, 0.9447, 0.2922], ["O", "2i", 0.4356, 0.4219, 0.9233], ["N", "2i", 0.3813, 0.3263, 0.8763], ["Cl", "2i", 0.0552, 0.6805, 0.1288], ["Cl", "2i", 0.2449, 0.4538, 0.672], ["Cl", "2i", 0.3786, 0.908, 0.8979]], "relaxed_in": "r²SCAN", "starting_structure": "a measured one from the Crystallography Open Database"}, "ground_state": {"method": "r²SCAN", "program": "dft", "energy_above_hull_meV_per_atom": 107, "magnetic_order": "none"}, "notes_on_the_results": {"notes": ["Every transition is moved up by 1.17 eV, which makes the least direct gap 3.32 eV, as in HSE06. That is also its band gap.", "The transition across r²SCAN's least direct gap, at the zone-boundary point k = (0, 0, 0.5), is forbidden or nearly so: its Kane energy 2|p|²/m is under 0.01 eV. The first transition at that point whose mean Kane energy is 1 eV or more lies 2.06 eV higher.", "Direct absorption that is under 1 per μm, but can still matter in a thick piece, begins at the least direct gap of 3.32 eV.", "Some polarisation reaches 1 per μm at 3.40 eV, but from 3.63 to 3.94 eV none does, and only at 4.49 eV do they all. The first polarisation lies at 59° from b and the last at 38° from a, 41° apart. In between, the strongest absorption falls back to 0.01 per μm, at 3.76 eV.", "Up to 10 eV, the mean ε₂, smoothed, has 6 peaks, of which the lowest in energy and the most prominent are 2.5 at 4.6 eV, 2.5 at 5.2 eV, 3.7 at 6.2 eV and 3.4 at 6.7 eV.", "A weaker band lies below the main absorption, and the onset at 1 per μm may be either's."]}, "run_times": {"this_property": ["HSE06 single point with band energies (28 atoms, 18 k-points, bands at 6 k-points): 37 s on 32 vCPUs (AMD EPYC).", "r²SCAN single point with independent-particle optics, 2 runs (28 atoms, 32 k-points): 25 s (1 k-point for the optics, 56 empty bands) and 19 min (123 empty bands) on 16 vCPUs (AMD EPYC).", "Together these used 5.4 vCPU-hours."]}}